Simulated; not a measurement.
{"formula": "BaZnOTe", "space_group": "P6_3mc", "property": "Bader charges", "method": {"name": "r²SCAN+rVV10, with Bader's analysis of the density", "program": "our DFT code", "known_error": "In our tests on over 100 crystals, our DFT code's and VASP's mean charges of an element differed by 0.01 e in the median, and by about 0.3 e at most, in perchlorates, where our DFT code's match a calculation with all the electrons."}, "notes": ["A Bader charge is not an oxidation state: in a salt it's usually smaller, and in an alloy it also counts how the atoms share the space.", "Our own script averages the atoms' charges, and gives any maximum of the density on a bond between two like atoms of a non-metal or metalloid to those atoms.", "The values leave out spin–orbit coupling.", "The remaining notes are on the crystal's structure and ground state.", "The gap in r²SCAN+rVV10 is typically 20 to 30% too narrow, by our tests.", "With spin–orbit coupling a gap in r²SCAN+rVV10 is usually too narrow, so it needn't be nearer the real one than the gap without."], "structure": {"cell": {"a": 4.302, "c": 12.691}, "sites": [["Ba", "2b", "1/3", "2/3", 0], ["Zn", "2a", 0, 0, 0.2037], ["O", "2a", 0, 0, 0.0549], ["Te", "2b", "1/3", "2/3", 0.285]], "relaxed_in": "r²SCAN+rVV10", "starting_structure": "a calculated one, made by putting other elements into a structure from the Materials Project or the Crystallography Open Database and relaxing it with the learned potential PET-OMat"}, "values": {"mean_charges_e": {"Ba": 1.5, "Zn": 0.78, "O": -1.37, "Te": -0.9}, "mean_basin_volumes_Å3": {"Ba": 27.0, "Zn": 15.3, "O": 18.0, "Te": 41.3}}, "ground_state": {"method": "r²SCAN+rVV10", "program": "our DFT code", "energy_above_hull_meV_per_atom": 34, "magnetic_order": "none"}, "run_times": {"this_property": ["Our DFT code, r²SCAN+rVV10 single point with Bader charges (8 atoms, 243 k-points): 12 s on 4 vCPUs (AMD EPYC)."]}}